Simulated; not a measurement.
{"series": "The ions of TiCl4L (L neutral), in the gas", "what_changes": "the ligand L", "about": "These values are gathered from the members' own records, and the series may have further members that aren't given here. A pair of members is compared in the methods that have both. The methods disagree on it if two put it in opposite orders, each by more than any stated margin, and it's otherwise too close to tell if one is within that margin. Signs are counted likewise. A percentage is null where the mean size is within the margin. Agreement between methods doesn't show that they're right.", "quantities": [{"quantity": "the vertical ionisation energy, in eV", "methods_and_checks": ["Single points in PySCF, in a triple-zeta basis with diffuse functions (quadruple zeta for CCSD(T)), on ωB97X-D3(BJ) structures, with a shared spin–orbit shift and, unless the value is vertical, zero-point energy. A member may never have been made. The check that follows covers only the members that are marked as within it. On 24 measured vertical ionisation energies of transition metals' compounds (d⁰ and d¹⁰ halides and oxides, metallocenes and two carbonyls), ωB97M-V is off by a mean of 0.22 eV (2.3%), which passes the limit of 5% that was set beforehand, as do its trends."], "members": [{"member": "TiCl4(CO) (L = CO, carbonyl)", "ωB97M-V": 11.46, "PBE0-D3(BJ)": 11.11, "r²SCAN-D4": 10.83, "B2GP-PLYP-D3(BJ)": 11.34, "CCSD(T)": 11.44}, {"member": "TiCl4(PH3) (L = PH3, phosphine)", "ωB97M-V": 10.17, "PBE0-D3(BJ)": 9.87, "r²SCAN-D4": 9.66, "B2GP-PLYP-D3(BJ)": 10.02, "CCSD(T)": 10.2}, {"member": "TiCl4(PMe3) (L = PMe3, trimethylphosphine)", "ωB97M-V": 9.24, "PBE0-D3(BJ)": 8.98, "r²SCAN-D4": 8.78, "B2GP-PLYP-D3(BJ)": 9.09}, {"member": "TiCl4(AsH3) (L = AsH3, arsine)", "ωB97M-V": 10.08, "PBE0-D3(BJ)": 9.83, "r²SCAN-D4": 9.65, "B2GP-PLYP-D3(BJ)": 9.95, "CCSD(T)": 10.09}, {"member": "TiCl4(NH3) (L = NH3, ammine)", "ωB97M-V": 10.88, "PBE0-D3(BJ)": 10.54, "r²SCAN-D4": 10.29, "B2GP-PLYP-D3(BJ)": 10.8, "CCSD(T)": 10.89}, {"member": "TiCl4(NMe3) (L = NMe3, trimethylamine)", "ωB97M-V": 10.4, "PBE0-D3(BJ)": 10.05, "r²SCAN-D4": 9.78, "B2GP-PLYP-D3(BJ)": 10.3}, {"member": "TiCl4(py) (L = py, pyridine)", "ωB97M-V": 10.3, "PBE0-D3(BJ)": 9.82, "r²SCAN-D4": 9.52, "B2GP-PLYP-D3(BJ)": 10.36}, {"member": "TiCl4(NCMe) (L = NCMe, acetonitrile)", "ωB97M-V": 10.57, "PBE0-D3(BJ)": 10.21, "r²SCAN-D4": 9.95, "B2GP-PLYP-D3(BJ)": 10.48, "CCSD(T)": 10.59}, {"member": "TiCl4(OH2) (L = OH2, aqua)", "ωB97M-V": 11.12, "PBE0-D3(BJ)": 10.76, "r²SCAN-D4": 10.47, "B2GP-PLYP-D3(BJ)": 11.03, "CCSD(T)": 11.12}, {"member": "TiCl4(OMe2) (L = OMe2, dimethyl ether)", "ωB97M-V": 10.79, "PBE0-D3(BJ)": 10.4, "r²SCAN-D4": 10.04, "B2GP-PLYP-D3(BJ)": 10.68}, {"member": "TiCl4(thf) (L = thf, tetrahydrofuran)", "ωB97M-V": 10.63, "PBE0-D3(BJ)": 10.12, "r²SCAN-D4": 9.73, "B2GP-PLYP-D3(BJ)": 10.53}, {"member": "TiCl4(SMe2) (L = SMe2, dimethyl sulfide)", "ωB97M-V": 9.78, "PBE0-D3(BJ)": 9.52, "r²SCAN-D4": 9.32, "B2GP-PLYP-D3(BJ)": 9.69}], "agreement": {"margin": 0.05, "all methods": {"on_each_member's_sign": {"agree": 12, "disagree": 0}, "on_each_pair's_order": {"agree": 60, "disagree": 4, "too_close_to_tell": 2}}, "PBE0-D3(BJ) against ωB97M-V": {"on_each_member's_sign": {"agree": 12, "disagree": 0}, "on_each_pair's_order": {"agree": 62, "disagree": 1, "too_close_to_tell": 3}, "mean_difference": -0.351, "mean_absolute_difference_as_percent_of_the_mean_size": 3.4, "mean_absolute_difference_in_changes_between_members_as_percent_of_their_mean_size": 13.2}, "r²SCAN-D4 against ωB97M-V": {"on_each_member's_sign": {"agree": 12, "disagree": 0}, "on_each_pair's_order": {"agree": 61, "disagree": 3, "too_close_to_tell": 2}, "mean_difference": -0.617, "mean_absolute_difference_as_percent_of_the_mean_size": 5.9, "mean_absolute_difference_in_changes_between_members_as_percent_of_their_mean_size": 23.5}, "B2GP-PLYP-D3(BJ) against ωB97M-V": {"on_each_member's_sign": {"agree": 12, "disagree": 0}, "on_each_pair's_order": {"agree": 64, "disagree": 1, "too_close_to_tell": 1}, "mean_difference": -0.0958, "mean_absolute_difference_as_percent_of_the_mean_size": 1.0, "mean_absolute_difference_in_changes_between_members_as_percent_of_their_mean_size": 7.4}, "CCSD(T) against ωB97M-V": {"on_each_member's_sign": {"agree": 6, "disagree": 0}, "on_each_pair's_order": {"agree": 15, "disagree": 0}, "mean_difference": 0.00833, "mean_absolute_difference_as_percent_of_the_mean_size": 0.1, "mean_absolute_difference_in_changes_between_members_as_percent_of_their_mean_size": 3.1}}}, {"quantity": "the adiabatic ionisation energy, in eV", "methods_and_checks": ["Single points in PySCF, in a triple-zeta basis with diffuse functions (quadruple zeta for CCSD(T)), on ωB97X-D3(BJ) structures, with a shared spin–orbit shift and, unless the value is vertical, zero-point energy. A member may never have been made. Each ion has the lowest form that any start reached. Other isomers weren't searched for, and may lie lower. The check that follows covers only the members that are marked as within it. On 23 measured adiabatic ionisation energies of transition metals' compounds (small oxides, carbonyls, Cp compounds and three monofluorides), ωB97M-V is off by a mean of 0.22 eV (2.9%), which passes the limit of 5% that was set beforehand, as do its trends."], "members": [{"member": "TiCl4(CO) (L = CO, carbonyl)", "ωB97M-V": 10.47, "PBE0-D3(BJ)": 10.26, "r²SCAN-D4": 10.22, "B2GP-PLYP-D3(BJ)": 10.38, "CCSD(T)": 10.47}, {"member": "TiCl4(PH3) (L = PH3, phosphine)", "note": "TiCl4(PH3)⁺ has 1 stretched or broken Ti–P bond (3.79 Å). Without the long bond, its pieces are TiCl4 (Hirshfeld charge +0.37) and PH3 (Hirshfeld charge +0.63). They share the spin, and are closest at Cl and P (2.65 Å). DFT tends to favour such a sharing of the charge falsely. So this value isn't comparable with an intact ion's.", "ωB97M-V": 9.32, "PBE0-D3(BJ)": 9.22, "r²SCAN-D4": 9.11, "B2GP-PLYP-D3(BJ)": 9.3, "CCSD(T)": 9.39}, {"member": "TiCl4(PMe3) (L = PMe3, trimethylphosphine)", "ωB97M-V": 8.28, "PBE0-D3(BJ)": 8.16, "r²SCAN-D4": 8.02, "B2GP-PLYP-D3(BJ)": 8.25}, {"member": "TiCl4(AsH3) (L = AsH3, arsine)", "note": "TiCl4(AsH3)⁺ has 1 stretched or broken Ti–As bond (3.87 Å). Without the long bond, its pieces are TiCl4 (Hirshfeld charge +0.33) and AsH3 (Hirshfeld charge +0.67). They share the spin, and are closest at Cl and As (2.77 Å). DFT tends to favour such a sharing of the charge falsely. So this value isn't comparable with an intact ion's.", "ωB97M-V": 9.16, "PBE0-D3(BJ)": 9.13, "r²SCAN-D4": 9.06, "B2GP-PLYP-D3(BJ)": 9.2, "CCSD(T)": 9.21}, {"member": "TiCl4(NH3) (L = NH3, ammine)", "ωB97M-V": 9.86, "PBE0-D3(BJ)": 9.69, "r²SCAN-D4": 9.66, "B2GP-PLYP-D3(BJ)": 9.83, "CCSD(T)": 9.92}, {"member": "TiCl4(NMe3) (L = NMe3, trimethylamine)", "note": "TiCl4(NMe3)⁺ has 1 stretched or broken Ti–N bond (4.05 Å). Without the long bond, its pieces are TiCl4 (Hirshfeld charge +0.10) and C3H9N (Hirshfeld charge +0.90). So this value isn't comparable with an intact ion's.", "ωB97M-V": 8.14, "PBE0-D3(BJ)": 7.95, "r²SCAN-D4": 7.85, "B2GP-PLYP-D3(BJ)": 8.18}, {"member": "TiCl4(py) (L = py, pyridine)", "note": "The methods disagree on the form of TiCl4(py)⁺: another is lower in r²SCAN-D4, by up to 0.12 eV.", "ωB97M-V": 9.38, "PBE0-D3(BJ)": 9.18, "r²SCAN-D4": 9.16, "B2GP-PLYP-D3(BJ)": 9.32}, {"member": "TiCl4(NCMe) (L = NCMe, acetonitrile)", "ωB97M-V": 9.51, "PBE0-D3(BJ)": 9.32, "r²SCAN-D4": 9.3, "B2GP-PLYP-D3(BJ)": 9.48, "CCSD(T)": 9.59}, {"member": "TiCl4(OH2) (L = OH2, aqua)", "ωB97M-V": 10.06, "PBE0-D3(BJ)": 9.89, "r²SCAN-D4": 9.87, "B2GP-PLYP-D3(BJ)": 10.02, "CCSD(T)": 10.11}, {"member": "TiCl4(OMe2) (L = OMe2, dimethyl ether)", "ωB97M-V": 9.7, "PBE0-D3(BJ)": 9.52, "r²SCAN-D4": 9.48, "B2GP-PLYP-D3(BJ)": 9.63}, {"member": "TiCl4(thf) (L = thf, tetrahydrofuran)", "note": "The methods disagree on the form of TiCl4(thf)⁺: another is lower in r²SCAN-D4, by up to 0.12 eV.", "ωB97M-V": 9.49, "PBE0-D3(BJ)": 9.3, "r²SCAN-D4": 9.26, "B2GP-PLYP-D3(BJ)": 9.43}, {"member": "TiCl4(SMe2) (L = SMe2, dimethyl sulfide)", "note": "TiCl4(SMe2)⁺ has 1 stretched or broken Ti–S bond (4.02 Å). Without the long bond, its pieces are TiCl4 (Hirshfeld charge +0.19) and C2H6S (Hirshfeld charge +0.81). So this value isn't comparable with an intact ion's.", "ωB97M-V": 8.71, "PBE0-D3(BJ)": 8.6, "r²SCAN-D4": 8.49, "B2GP-PLYP-D3(BJ)": 8.73}], "agreement": {"margin": 0.05, "all methods": {"on_each_member's_sign": {"agree": 12, "disagree": 0}, "on_each_pair's_order": {"agree": 62, "disagree": 0, "too_close_to_tell": 4}}, "PBE0-D3(BJ) against ωB97M-V": {"on_each_member's_sign": {"agree": 12, "disagree": 0}, "on_each_pair's_order": {"agree": 63, "disagree": 0, "too_close_to_tell": 3}, "mean_difference": -0.155, "mean_absolute_difference_as_percent_of_the_mean_size": 1.7, "mean_absolute_difference_in_changes_between_members_as_percent_of_their_mean_size": 7.3}, "r²SCAN-D4 against ωB97M-V": {"on_each_member's_sign": {"agree": 12, "disagree": 0}, "on_each_pair's_order": {"agree": 63, "disagree": 0, "too_close_to_tell": 3}, "mean_difference": -0.217, "mean_absolute_difference_as_percent_of_the_mean_size": 2.3, "mean_absolute_difference_in_changes_between_members_as_percent_of_their_mean_size": 6.0}, "B2GP-PLYP-D3(BJ) against ωB97M-V": {"on_each_member's_sign": {"agree": 12, "disagree": 0}, "on_each_pair's_order": {"agree": 64, "disagree": 0, "too_close_to_tell": 2}, "mean_difference": -0.0275, "mean_absolute_difference_as_percent_of_the_mean_size": 0.5, "mean_absolute_difference_in_changes_between_members_as_percent_of_their_mean_size": 6.0}, "CCSD(T) against ωB97M-V": {"on_each_member's_sign": {"agree": 6, "disagree": 0}, "on_each_pair's_order": {"agree": 15, "disagree": 0}, "mean_difference": 0.0517, "mean_absolute_difference_as_percent_of_the_mean_size": 0.5, "mean_absolute_difference_in_changes_between_members_as_percent_of_their_mean_size": 5.2}}}, {"quantity": "the adiabatic electron affinity, in eV", "methods_and_checks": ["Single points in PySCF, in a triple-zeta basis with diffuse functions (quadruple zeta for CCSD(T)), on ωB97X-D3(BJ) structures, with a shared spin–orbit shift and, unless the value is vertical, zero-point energy. A member may never have been made. Each ion has the lowest form that any start reached. Other isomers weren't searched for, and may lie lower. The check that follows covers only the members that are marked as within it. On 36 measured adiabatic electron affinities of transition metals' compounds (mostly oxides and carbonyls, with only two halides), ωB97M-V is off by a mean of 0.20 eV (9.8%), which passes the limit of 12% that was set beforehand, as do its trends."], "members": [{"member": "TiCl4(CO) (L = CO, carbonyl)", "note": "ωB97M-V is 0.36 eV from CCSD(T) for this value, so the main value is unsure. CCSD(T) is unsure, since its triples move it by 0.66 eV for this value.", "ωB97M-V": 3.21, "PBE0-D3(BJ)": 2.98, "r²SCAN-D4": 2.69, "B2GP-PLYP-D3(BJ)": 2.73, "CCSD(T)": 2.84}, {"member": "TiCl4(PH3) (L = PH3, phosphine)", "note": "TiCl4(PH3)⁻ has 1 stretched or broken Ti–P bond (4.20 Å). Without the long bond, its pieces are TiCl4 (Hirshfeld charge -0.96) and PH3 (Hirshfeld charge -0.04). So this value isn't comparable with an intact ion's. ωB97M-V is 0.41 eV from CCSD(T) for this value, so the main value is unsure. CCSD(T) is unsure, since its triples move it by 0.71 eV for this value.", "ωB97M-V": 3.12, "PBE0-D3(BJ)": 2.75, "r²SCAN-D4": 2.42, "B2GP-PLYP-D3(BJ)": 2.52, "CCSD(T)": 2.7}, {"member": "TiCl4(PMe3) (L = PMe3, trimethylphosphine)", "note": "ωB97M-V lies 0.33 eV outside the other functionals' range for this value, so the main value is unsure. In smaller compounds of transition metals where it did so, CCSD(T) usually lay towards the others.", "ωB97M-V": 2.81, "PBE0-D3(BJ)": 2.49, "r²SCAN-D4": 2.15, "B2GP-PLYP-D3(BJ)": 2.31}, {"member": "TiCl4(AsH3) (L = AsH3, arsine)", "note": "TiCl4(AsH3)⁻ has 1 stretched or broken Ti–As bond (4.25 Å). Without the long bond, its pieces are TiCl4 (Hirshfeld charge -0.93) and AsH3 (Hirshfeld charge -0.07). So this value isn't comparable with an intact ion's. ωB97M-V is 0.39 eV from CCSD(T) for this value, so the main value is unsure. CCSD(T) is unsure, since its triples move it by 0.72 eV for this value.", "ωB97M-V": 3.23, "PBE0-D3(BJ)": 2.88, "r²SCAN-D4": 2.55, "B2GP-PLYP-D3(BJ)": 2.62, "CCSD(T)": 2.84}, {"member": "TiCl4(NH3) (L = NH3, ammine)", "note": "ωB97M-V is 0.37 eV from CCSD(T) for this value, so the main value is unsure. CCSD(T) is unsure, since its triples move it by 0.67 eV for this value.", "ωB97M-V": 2.89, "PBE0-D3(BJ)": 2.58, "r²SCAN-D4": 2.19, "B2GP-PLYP-D3(BJ)": 2.43, "CCSD(T)": 2.52}, {"member": "TiCl4(NMe3) (L = NMe3, trimethylamine)", "note": "ωB97M-V lies 0.31 eV outside the other functionals' range for this value, so the main value is unsure. In smaller compounds of transition metals where it did so, CCSD(T) usually lay towards the others.", "ωB97M-V": 2.89, "PBE0-D3(BJ)": 2.59, "r²SCAN-D4": 2.21, "B2GP-PLYP-D3(BJ)": 2.39}, {"member": "TiCl4(py) (L = py, pyridine)", "note": "ωB97M-V lies 0.31 eV outside the other functionals' range for this value, so the main value is unsure. In smaller compounds of transition metals where it did so, CCSD(T) usually lay towards the others.", "ωB97M-V": 2.83, "PBE0-D3(BJ)": 2.52, "r²SCAN-D4": 2.17, "B2GP-PLYP-D3(BJ)": 2.34}, {"member": "TiCl4(NCMe) (L = NCMe, acetonitrile)", "note": "TiCl4(NCMe)⁻ has 1 stretched or broken Ti–N bond (6.48 Å). Without the long bond, its pieces are TiCl4 (Hirshfeld charge -0.90) and C2H3N (Hirshfeld charge -0.10). So this value isn't comparable with an intact ion's. ωB97M-V is 0.40 eV from CCSD(T) for this value, so the main value is unsure. CCSD(T) is unsure, since its triples move it by 0.69 eV for this value.", "ωB97M-V": 3.17, "PBE0-D3(BJ)": 2.9, "r²SCAN-D4": 2.49, "B2GP-PLYP-D3(BJ)": 2.67, "CCSD(T)": 2.77}, {"member": "TiCl4(OH2) (L = OH2, aqua)", "note": "In PBE0-D3(BJ) and B2GP-PLYP-D3(BJ) the second search's form of TiCl4(OH2)⁻ is lower than the one given, by up to 0.06 eV. ωB97M-V is 0.38 eV from CCSD(T) for this value, so the main value is unsure. Its own record has more doubts.", "ωB97M-V": 3.1, "PBE0-D3(BJ)": 2.83, "r²SCAN-D4": 2.44, "B2GP-PLYP-D3(BJ)": 2.64, "CCSD(T)": 2.73}, {"member": "TiCl4(OMe2) (L = OMe2, dimethyl ether)", "ωB97M-V": 2.97, "PBE0-D3(BJ)": 2.67, "r²SCAN-D4": 2.29, "B2GP-PLYP-D3(BJ)": 2.48}, {"member": "TiCl4(thf) (L = thf, tetrahydrofuran)", "note": "ωB97M-V lies 0.31 eV outside the other functionals' range for this value, so the main value is unsure. In smaller compounds of transition metals where it did so, CCSD(T) usually lay towards the others.", "ωB97M-V": 2.86, "PBE0-D3(BJ)": 2.55, "r²SCAN-D4": 2.17, "B2GP-PLYP-D3(BJ)": 2.38}, {"member": "TiCl4(SMe2) (L = SMe2, dimethyl sulfide)", "note": "ωB97M-V lies 0.33 eV outside the other functionals' range for this value, so the main value is unsure. In smaller compounds of transition metals where it did so, CCSD(T) usually lay towards the others.", "ωB97M-V": 2.96, "PBE0-D3(BJ)": 2.63, "r²SCAN-D4": 2.27, "B2GP-PLYP-D3(BJ)": 2.45}], "agreement": {"margin": 0.05, "all methods": {"on_each_member's_sign": {"agree": 12, "disagree": 0}, "on_each_pair's_order": {"agree": 45, "disagree": 0, "too_close_to_tell": 21}}, "PBE0-D3(BJ) against ωB97M-V": {"on_each_member's_sign": {"agree": 12, "disagree": 0}, "on_each_pair's_order": {"agree": 51, "disagree": 0, "too_close_to_tell": 15}, "mean_difference": -0.306, "mean_absolute_difference_as_percent_of_the_mean_size": 10.2, "mean_absolute_difference_in_changes_between_members_as_percent_of_their_mean_size": 23.4}, "r²SCAN-D4 against ωB97M-V": {"on_each_member's_sign": {"agree": 12, "disagree": 0}, "on_each_pair's_order": {"agree": 51, "disagree": 0, "too_close_to_tell": 15}, "mean_difference": -0.667, "mean_absolute_difference_as_percent_of_the_mean_size": 22.2, "mean_absolute_difference_in_changes_between_members_as_percent_of_their_mean_size": 22.5}, "B2GP-PLYP-D3(BJ) against ωB97M-V": {"on_each_member's_sign": {"agree": 12, "disagree": 0}, "on_each_pair's_order": {"agree": 48, "disagree": 0, "too_close_to_tell": 18}, "mean_difference": -0.507, "mean_absolute_difference_as_percent_of_the_mean_size": 16.9, "mean_absolute_difference_in_changes_between_members_as_percent_of_their_mean_size": 27.2}, "CCSD(T) against ωB97M-V": {"on_each_member's_sign": {"agree": 6, "disagree": 0}, "on_each_pair's_order": {"agree": 10, "disagree": 0, "too_close_to_tell": 5}, "mean_difference": -0.387, "mean_absolute_difference_as_percent_of_the_mean_size": 12.4, "mean_absolute_difference_in_changes_between_members_as_percent_of_their_mean_size": 17.3}}}, {"quantity": "the peak of the total cross section for ionisation by electrons, in Å²", "methods_and_checks": ["The binary-encounter-Bethe (BEB) model, on PySCF's Hartree–Fock orbitals with its threshold moved to DFT's ionisation energy, or on G₀W₀'s levels from ωB97X-D3(BJ). Both have core potentials beyond Ne. On 1 measured peak cross section of a transition metal's compound, BEB on Hartree–Fock's levels is off by 0.30 Å² (2.0%), but that is too few to judge."], "members": [{"member": "TiCl4(CO) (L = CO, carbonyl)", "BEB on Hartree–Fock's levels": 17.1, "BEB on G₀W₀'s levels": 19.5}, {"member": "TiCl4(PH3) (L = PH3, phosphine)", "BEB on Hartree–Fock's levels": 19.3, "BEB on G₀W₀'s levels": 22.2}, {"member": "TiCl4(PMe3) (L = PMe3, trimethylphosphine)", "BEB on Hartree–Fock's levels": 26.5, "BEB on G₀W₀'s levels": 30.8}, {"member": "TiCl4(AsH3) (L = AsH3, arsine)", "BEB on Hartree–Fock's levels": 19.5, "BEB on G₀W₀'s levels": 22.5}, {"member": "TiCl4(NH3) (L = NH3, ammine)", "BEB on Hartree–Fock's levels": 18.0, "BEB on G₀W₀'s levels": 20.6}, {"member": "TiCl4(NMe3) (L = NMe3, trimethylamine)", "BEB on Hartree–Fock's levels": 24.8, "BEB on G₀W₀'s levels": 28.6}, {"member": "TiCl4(py) (L = py, pyridine)", "BEB on Hartree–Fock's levels": 26.1, "BEB on G₀W₀'s levels": 30.5}, {"member": "TiCl4(NCMe) (L = NCMe, acetonitrile)", "BEB on Hartree–Fock's levels": 21.2, "BEB on G₀W₀'s levels": 24.1}, {"member": "TiCl4(OH2) (L = OH2, aqua)", "BEB on Hartree–Fock's levels": 17.2, "BEB on G₀W₀'s levels": 19.6}, {"member": "TiCl4(OMe2) (L = OMe2, dimethyl ether)", "BEB on Hartree–Fock's levels": 21.8, "BEB on G₀W₀'s levels": 25.0}, {"member": "TiCl4(thf) (L = thf, tetrahydrofuran)", "BEB on Hartree–Fock's levels": 25.7, "BEB on G₀W₀'s levels": 29.6}, {"member": "TiCl4(SMe2) (L = SMe2, dimethyl sulfide)", "BEB on Hartree–Fock's levels": 23.7, "BEB on G₀W₀'s levels": 27.5}], "agreement": {"BEB on G₀W₀'s levels against BEB on Hartree–Fock's levels": {"on_each_member's_sign": {"agree": 12, "disagree": 0}, "on_each_pair's_order": {"agree": 66, "disagree": 0}, "mean_difference": 3.3, "mean_absolute_difference_as_percent_of_the_mean_size": 15.2, "mean_absolute_difference_in_changes_between_members_as_percent_of_their_mean_size": 20.0}}}, {"quantity": "the mean static electronic polarisability, in Å³", "methods_and_checks": ["ωB97M-V without its VV10 term, in PySCF, with all electrons in x2c-TZVPPall and diffuse functions. The polarisability is the electronic part alone, from the dipole in small static fields. The check that follows covers only the members that are marked as within it. On 16 measured polarisabilities (of hydrides, halides, three metallocenes and OsO4), ωB97M-V is off by a mean of 0.31 Å³ (3.6%), which passes the limit of 6% that was set beforehand, as do its trends."], "members": [{"member": "TiCl4(CO) (L = CO, carbonyl)", "ωB97M-V": 16.1}, {"member": "TiCl4(PH3) (L = PH3, phosphine)", "ωB97M-V": 18.8}, {"member": "TiCl4(PMe3) (L = PMe3, trimethylphosphine)", "ωB97M-V": 24.1}, {"member": "TiCl4(AsH3) (L = AsH3, arsine)", "ωB97M-V": 19.6}, {"member": "TiCl4(NH3) (L = NH3, ammine)", "ωB97M-V": 16.2}, {"member": "TiCl4(NMe3) (L = NMe3, trimethylamine)", "ωB97M-V": 21.1}, {"member": "TiCl4(py) (L = py, pyridine)", "ωB97M-V": 23.9}, {"member": "TiCl4(NCMe) (L = NCMe, acetonitrile)", "ωB97M-V": 19.0}, {"member": "TiCl4(OH2) (L = OH2, aqua)", "ωB97M-V": 15.5}, {"member": "TiCl4(OMe2) (L = OMe2, dimethyl ether)", "ωB97M-V": 18.8}, {"member": "TiCl4(thf) (L = thf, tetrahydrofuran)", "ωB97M-V": 21.7}, {"member": "TiCl4(SMe2) (L = SMe2, dimethyl sulfide)", "ωB97M-V": 21.5}]}]}